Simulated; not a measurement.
{"formula": "Li2Cu2PaTe4", "space_group": "C2/m", "property": "effective masses", "method": {"name": "r²SCAN+rVV10 without spin–orbit coupling or phonons, as the bare bands' conductivity masses, averaged over each edge's carriers at 300 K", "program": "The DFT code and BoltzTraP2 26.3.1"}, "notes": ["The layers lie in the ab plane.", "A carrier's mass is the harmonic mean over directions.", "The distance to the next band is the least at one k-point, among the states within 0.1 eV of the edge.", "The moments are held in their order, which a real crystal may have lost at 300 K. Another order, even of nearly the same energy, can halve or double a heavy mass.", "In reality an actinide's 5f bands are much changed by spin–orbit coupling and by correlation, which are left out, so the figures for any edge that is made of them are only a rough guide.", "The remaining notes are on the crystal's structure and ground state.", "Few compounds of Pa have been made, so a missing competing phase is likelier than usual.", "A partly filled 5f shell has several states in r²SCAN, and a calculation can end in one that is up to 0.1 eV per atom above the lowest, with another gap and another ranking of the magnetic orders.", "r²SCAN+rVV10 can choose the wrong magnetic order, or give one to a crystal that really has none."], "caution": "Some of these results are doubtful; see the notes after them.", "values": {"electron_mass_mₑ": 5.6, "electron_masses_by_direction_mₑ": {"along b": 2.5, "at 11° from the normal to the bc plane": 10, "at 11° from c": 23}, "electron_mass_within_layers_mₑ": 4.1, "electron_density_of_states_mass_mₑ": 6.5, "effective_density_of_conduction_states_at_300_K_per_cm3": 4.2e+20, "distance_to_the_next_conduction_band_of_its_spin_eV": 0.02, "hole_mass_mₑ": 0.73, "hole_masses_by_direction_mₑ": {"along b": 0.42, "along c": 0.58, "normal to the bc plane": 31}, "hole_mass_within_layers_mₑ": 0.71, "hole_density_of_states_mass_mₑ": 1.6, "effective_density_of_valence_states_at_300_K_per_cm3": 4.9e+19, "distance_to_the_next_valence_band_of_its_spin_eV": 0.3}, "structure": {"cell": {"a": 15.442, "b": 4.07, "c": 8.438, "beta": 120.64}, "sites": [["Li", "4i", 0.1206, 0, 0.6889], ["Cu", "4i", 0.3154, 0, 0.012], ["Pa", "2a", 0, 0, 0], ["Te", "4i", 0.2289, 0, 0.2187], ["Te", "4i", 0.4943, 0, 0.7239]], "relaxed_in": "r²SCAN+rVV10", "starting_structure": "a calculated one from the Alexandria database"}, "ground_state": {"method": "r²SCAN+rVV10", "program": "dft", "energy_above_hull_meV_per_atom": 50, "magnetic_order": "antiferromagnetic"}, "notes_on_the_results": {"notes": ["The magnetic cell is twice as large as the crystal's primitive cell. That folds the bands, so the next band can be the same one, brought from another wavevector.", "The remaining notes are on the crystal's structure and ground state.", "The ground state's moments on protactinium are the spins alone, without the orbital moments that spin–orbit coupling brings. The real moments on protactinium, and their order, may be quite different, or they may vanish.", "In r²SCAN+rVV10, a gap as narrow as this crystal's is often half the real one, or less."], "on_the_method": {"known_error": "We have no test on magnets or on bands as narrow as its electrons', whose masses depend strongly on the functional, and whose real carriers often hop as small polarons."}}, "run_times": {"this_property": ["r²SCAN+rVV10 single point with band energies, 5 runs (18 atoms, 216 k-points, spin-polarised): from 57 s (bands at 222 k-points) to 3.6 min (bands at 320 k-points) on 16 vCPUs, summing to 11 min.", "BoltzTraP2, band interpolation and Boltzmann transport (18 atoms, 20 bands, 436 irreducible k-points): 10 s on 4 vCPUs (AMD EPYC).", "Together these used 3.1 vCPU-hours."]}}